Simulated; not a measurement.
{"formula": "EuCuP", "space_group": "P6_3/mmc", "property": "magnetic ground state among collinear orders", "method": {"name": "r²SCAN", "program": "dft", "known_error": "On compounds whose moments are Eu's in our tests, it told rightly whether a magnet has a net moment or is an antiferromagnet in 40 of 65, gave a net moment to 25 of the 51 antiferromagnets, and gave moments to all 6 that have no magnetic order. Its competing phases and elements may have used one too. Put on one zero, their energies agreed within 0.13 meV per atom in nine of ten, but about one magnetic run in fifty ended in another state."}, "notes": ["The moments are spins alone, and a site's is that within a sphere whose radius is about 0.4 of its atom's shortest bond.", "The polarisation is averaged over about 0.1 eV.", "Eu's filled 4f levels lie too high, and can add states of one spin at the Fermi level, so the polarisation may be far too large.", "r²SCAN puts Eu's filled 4f levels too high, which narrows the gap of a compound of divalent Eu or closes it, and its volume can be 5% too small.", "r²SCAN can choose the wrong magnetic order in a metal."], "caution": "Some of these results are doubtful; see the notes after them.", "structure": {"cell": {"a": 4.032, "c": 8.267}, "sites": [["Eu", "2a", 0, 0, 0], ["Cu", "2c", "1/3", "2/3", 0.25], ["P", "2d", "1/3", "2/3", 0.75]], "relaxed_in": "r²SCAN", "starting_structure": "a calculated one from the Materials Project"}, "values": {"magnetic_order": "ferromagnetic", "kind_of_order_is_decided_in_this_method": true, "net_moment_μB_per_formula_unit": 7.01, "magnetisation_T": 1.4, "site_moments_μB": {"Eu": 6.79, "P": -0.06}, "spin_polarisation_at_fermi_level_percent": 96, "list_of_orders": [{"order": "parallel spins", "energy_meV_per_magnetic_atom": 0}, {"order": "spins opposed in none of the Eu–Eu pairs at 4.03 Å, half at 4.13 Å and none at 6.98 Å", "energy_meV_per_magnetic_atom": 19.5}, {"order": "spins opposed in none of the Eu–Eu pairs at 4.03 Å, all at 4.13 Å and none at 6.98 Å", "energy_meV_per_magnetic_atom": 38}, {"order": "spins opposed in 2/3 of the Eu–Eu pairs at 4.03 Å, none at 4.13 Å and 2/3 at 6.98 Å", "energy_meV_per_magnetic_atom": 45}]}, "measured": ["The measured magnetic order is ferromagnetic, at 5 K, by neutron diffraction (May et al., Physical Review Materials, 2024).", "A real order can be non-collinear, or repeat over a longer distance than any of the few arrangements that are calculated."], "ground_state": {"method": "r²SCAN", "program": "dft", "energy_above_hull_meV_per_atom": 0}, "notes_on_the_results": {"notes": ["By their coarse meshes of k-points, the list's energies can be several meV off.", "This is the lowest state found from eight collinear starts. The list's distances and energies, per Eu, are from rougher runs with fewer k-points, on the structure relaxed from parallel spins. With the full k-points, and relaxed only where that promised a gain, the best other state of short period lies 37 meV per Eu higher. An order that turns over less often, as with two layers up and two down, lies closer to parallel spins, at +19.1 meV per Eu with the full k-points, but isn't counted as the best other state. The list leaves out further states, from +46 up."]}}